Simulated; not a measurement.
{"formula": "SnGe2Se3", "space_group": "P3m1", "property": "Raman spectrum", "method": {"name": "harmonic modes at Γ, from force constants by displacements in r²SCAN+rVV10, and Born charges and Raman tensors by perturbation theory in r²SCAN, with Placzek's formula for a powder's areas at 532 nm and 300 K, off resonance", "program": "The DFT code, with our own scripts for the modes, their symmetries and their areas", "known_error": "In our tests on 40 insulators, half of 110 measured Raman lines were met within 1.4%, and nine in ten within 7%."}, "notes": ["Strongest means of largest area. Widths aren't calculated, and a narrow line may stand taller.", "Only a few kinds of bond are examined in naming a mode's motion, so it may also stretch others.", "Polar modes are given at their transverse frequencies, with only the Raman area that is scattered within about 15 cm⁻¹ of those. Their longitudinal and oblique waves scatter at other frequencies, and are left out of the lines, the total and the shares.", "Stability away from Γ wasn't calculated.", "The values leave out spin–orbit coupling."], "caution": "Some of these results are doubtful; see the notes after them.", "structure": {"cell": {"a": 4.005, "c": 10.487}, "sites": [["Sn", "1a", 0, 0, 0], ["Ge", "1b", "1/3", "2/3", 0.3425], ["Ge", "1c", "2/3", "1/3", 0.659], ["Se", "1a", 0, 0, 0.5326], ["Se", "1b", "1/3", "2/3", 0.8497], ["Se", "1c", "2/3", "1/3", 0.2155]], "relaxed_in": "r²SCAN+rVV10", "starting_structure": "a calculated one from the Open Quantum Materials Database"}, "values": {"lines_allowed_by_symmetry": 10, "strongest_line_cm-1": null, "strongest_line_percent_of_area": null, "strongest_line_efficiency_1e-9_per_cm_per_sr": null, "total_efficiency_1e-9_per_cm_per_sr": null, "lines": [{"frequency_cm-1": 52, "symmetry": "E", "area_percent_of_strongest": null, "kinetic_energy_and_motion": "Ge 38%, Sn 34%, Se 27%"}, {"frequency_cm-1": 61, "symmetry": "E", "area_percent_of_strongest": null, "kinetic_energy_and_motion": "Ge 63%, Se 32%"}, {"frequency_cm-1": 84, "symmetry": "A1", "area_percent_of_strongest": null, "kinetic_energy_and_motion": "Se 52%, Sn 31%, Ge 16%; stretches Sn–Se"}, {"frequency_cm-1": 86, "symmetry": "E", "area_percent_of_strongest": null, "kinetic_energy_and_motion": "Se 53%, Ge 26%, Sn 21%; stretches Ge–Se"}, {"frequency_cm-1": 95, "symmetry": "A1", "area_percent_of_strongest": null, "kinetic_energy_and_motion": "Se 60%, Ge 37%"}, {"frequency_cm-1": 140, "symmetry": "E", "area_percent_of_strongest": null, "kinetic_energy_and_motion": "Se 73%, Sn 16%; stretches Sn–Se and Ge–Se"}, {"frequency_cm-1": 143, "symmetry": "A1", "area_percent_of_strongest": null, "kinetic_energy_and_motion": "Se 54%, Ge 28%, Sn 18%; stretches Ge–Se and Sn–Se"}, {"frequency_cm-1": 150, "symmetry": "E", "area_percent_of_strongest": null, "kinetic_energy_and_motion": "Se 68%, Ge 31%; stretches Ge–Se"}, {"frequency_cm-1": 194, "symmetry": "A1", "area_percent_of_strongest": null, "kinetic_energy_and_motion": "Se 47%, Ge 29%, Sn 24%"}, {"frequency_cm-1": 202, "symmetry": "A1", "area_percent_of_strongest": null, "kinetic_energy_and_motion": "Ge 61%, Se 39%; stretches Ge–Se"}], "optical_modes_by_where_symmetry_allows_them": {"Raman and infrared": "5A1 + 5E"}, "mean_electronic_permittivity": 27.51}, "ground_state": {"method": "r²SCAN+rVV10", "program": "dft", "energy_above_hull_meV_per_atom": 63, "magnetic_order": "none"}, "notes_on_the_results": {"notes": ["In r²SCAN+rVV10 the least direct gap is only 0.39 eV, under our limit of 0.7 eV, below which a response of third order depends strongly on the gap, and may not be converged. So the lines' areas are unsettled, and nothing that rests on them counts as a value.", "By the unsettled areas, the line of largest area, at 86 cm⁻¹ and of symmetry E, has an efficiency of 1389359 × 10⁻⁹ per cm and steradian, and 70% of the area of all the transverse lines. Together, they have 1996908 × 10⁻⁹ per cm and steradian.", "For the three strongest lines by the unsettled areas, the sites with at least 15% of the kinetic energy are: Se3 (21%), Sn (21%), Se1 (18%) and Ge2 (18%) in the E line at 86 cm⁻¹; Sn (34%), Ge1 (31%) and Se2 (19%) in the E line at 52 cm⁻¹; Se2 (32%) and Sn (18%) in the A1 line at 143 cm⁻¹. An element's sites are numbered in the structure's order.", "With a least direct gap of only 0.39 eV in r²SCAN+rVV10, the Raman strengths are rough, and in our test a gap of 1.2 eV gave ZnO the wrong strongest line. They grow fast as a gap narrows, so any error in the gap shows in them, and a laser of 2.33 eV that is near the real gap, or above it, gives other strengths, by resonance.", "The remaining notes are on the crystal's structure and ground state.", "In r²SCAN+rVV10, a gap as narrow as this crystal's is often half the real one, or less."]}, "run_times": {"this_property": ["r²SCAN+rVV10 finite-difference Γ-point phonons with their ground state (6 atoms, 243 k-points): 76 s on 16 vCPUs (Intel Xeon).", "r²SCAN DFPT permittivity and Born charges with their ground state (6 atoms, 243 k-points, 1,125-point k-mesh for the density and further k-points of its own for the field's response): 2.0 min on 16 vCPUs (AMD EPYC).", "r²SCAN DFPT Raman tensors and χ⁽²⁾ with their ground state (6 atoms, 108 k-points, 1,372-point k-mesh for the density and further k-points of its own for the field's response): 13 min on 16 vCPUs (Intel Xeon).", "Together these used 4.2 vCPU-hours."]}}